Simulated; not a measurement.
{"material": "amorphous Ta₆₀Al₂₄Ge₁₆ oxide", "family": "optical oxide films and glasses", "design": {"base": "Ta", "second": "Al", "second_percent": 24, "third": "Ge", "third_percent": 16, "fourth": null, "fourth_percent": 0}, "nominal_atomic_percent": {"Al": 7.55, "Ge": 5.03, "O": 68.55, "Ta": 18.87}, "method": "One cell of this glass, which learned potentials quenched from the melt and DFT then relaxed. One cell's values scatter about the glass's. Springs kept the hot anions from pairing. So fast a quench leaves more disorder than a real glass has, and the composition may really crystallise or unmix. VASP then calculated the cells in r²SCAN+rVV10 at one k-point, without spin. A learned potential proposes how the ions follow a strain or a field, and directions in which it slides are pinned. That can leave one cell's modulus a fifth too high. The moduli are Voigt's averages, an upper bound. Neighbours are counted within 1.32 times the cation's usual distance to its three nearest anions, and their means are over the cations. The mean bond length averages each kind of bond's median. The formation energy is from the elements' crystals and molecules, with no correction. The electrons' responses are plain r²SCAN's. The spectrum is of independent electrons on a finer mesh, with the empty bands raised by HSE06's shift. Tauc's line is fitted where α is 30,000 to 200,000 per cm, and no gap is given where it ends well below the cells' lowest transitions. The index is at 633 nm, from ε∞ in a finite field, with that spectrum's dispersion.", "check_against_measurements": {"summary": "Against measurements on dense films and bulk glasses of oxides and oxynitrides, this method's mean error, and its root-mean-square error in a change, were: density 1% low and 5% (45 cases); Young's modulus 18% low and 21% (29 cases); index 1% high and 3% (34 cases); dielectric constant κ 3% low and 37% (76 cases); Tauc gap 13% low and 23% (31 cases, and 1 with no value). Over amorphous materials of all sorts, they were 1% high and 2% for 50 bond lengths, and 1% high and 13% for 53 coordination numbers. No formation energy or thermal conductivity was compared.", "properties": {"density": {"bar": "met", "least_change_taken_as_resolved": "12%"}, "Young's modulus": {"bar": "missed, with an error in a change of 21% (23% among films), against a bar of 11% and 64% for predicting no change", "least_change_taken_as_resolved": "26%"}, "refractive index": {"bar": "missed, with an error in a change of 4.1% among films, against a bar of 3.5% and 19% for predicting no change", "least_change_taken_as_resolved": "7%"}, "dielectric constant κ": {"bar": "missed, with an error in a change of 37% (45% among films), against a bar of 15% and 90% for predicting no change", "least_change_taken_as_resolved": "57%"}, "Tauc gap": {"bar": "missed, with an error in a change of 23%, against a bar of 9% and 39% for predicting no change", "least_change_taken_as_resolved": "26%"}, "mean bond length": {"bar": "missed, with an error in a change of 2.7% among films, against a bar of 2% and 22% for predicting no change", "least_change_taken_as_resolved": "4%"}, "mean coordination number": {"bar": "missed, with an error in a change of 13% (15% among films), against a bar of 10% and 69% for predicting no change", "least_change_taken_as_resolved": "17%"}}}, "atoms_in_the_cell": {"Al": 7, "Ge": 5, "O": 68, "Ta": 19}, "density_g_per_cm3": 6.503, "youngs_modulus_gpa": 98.459, "mean_coordination": 5.161, "mean_bond_length_angstrom": 1.899, "formation_energy_ev_per_atom": -2.858, "static_dielectric_constant": 13.513, "refractive_index": 1.978, "tauc_gap_ev": 4.945, "bulk_modulus_gpa": 68.407, "shear_modulus_gpa": 39.067, "electronic_dielectric_constant": 3.78, "hse06_gap_between_levels_at_gamma_ev": 5.05, "failures": [], "structure_from_the_learned_potential": {"cubic_cell_side_angstrom": 10.955, "positions_angstrom": {"Al": [[0.477, 0.647, 7.114], [3.033, 8.037, 1.728], [10.478, 3.071, 7.692], [3.681, 6.368, 8.505], [1.149, 5.517, 4.741], [9.872, 9.167, 7.163], [5.808, 7.938, 3.956]], "Ge": [[5.966, 7.246, 1.522], [8.268, 0.733, 7.775], [6.119, 0.084, 3.758], [2.671, 10.148, 5.276], [7.817, 3.725, 6.158]], "O": [[10.504, 10.803, 0.341], [3.059, 10.356, 9.265], [5.068, 0.782, 2.454], [5.138, 0.523, 10.474], [7.933, 1.213, 9.478], [2.014, 6.925, 8.018], [10.788, 1.576, 8.755], [0.763, 5.425, 10.057], [7.724, 10.799, 3.133], [6.974, 3.104, 2.812], [1.052, 3.863, 4.226], [0.102, 2.255, 6.214], [10.199, 7.515, 7.996], [5.914, 8.174, 0.062], [3.375, 4.846, 9.344], [9.952, 9.367, 2.417], [2.394, 1.577, 3.349], [0.247, 5.737, 6.21], [3.693, 9.561, 0.996], [8.65, 1.657, 1.44], [4.672, 2.252, 8.424], [7.325, 6.972, 9.104], [1.371, 8.559, 2.036], [6.754, 3.844, 9.065], [6.253, 1.393, 4.876], [2.083, 1.383, 7.731], [3.088, 9.229, 6.729], [2.064, 2.764, 10.073], [7.082, 7.755, 2.725], [0.185, 6.601, 3.74], [5.655, 6.519, 4.904], [2.859, 5.791, 5.005], [10.328, 1.698, 3.4], [3.002, 6.559, 0.716], [3.859, 7.987, 9.22], [4.624, 5.805, 7.212], [1.981, 0.783, 0.816], [5.649, 9.556, 4.507], [7.909, 5.284, 6.915], [8.457, 9.634, 8.256], [1.177, 8.631, 10.126], [9.826, 4.596, 8.371], [6.018, 5.526, 1.218], [10.574, 6.902, 1.086], [8.668, 2.574, 7.275], [0.587, 9.828, 7.693], [6.104, 2.777, 0.389], [9.613, 0.124, 6.791], [3.927, 0.51, 5.757], [3.655, 3.251, 6.345], [9.438, 4.494, 2.198], [4.537, 7.598, 2.609], [8.767, 3.534, 4.737], [3.145, 10.029, 3.538], [4.722, 4.221, 3.617], [6.073, 3.59, 6.021], [1.171, 4.551, 1.466], [9.837, 8.685, 5.426], [6.519, 0.963, 7.444], [9.311, 8.432, 10.594], [1.27, 0.298, 5.435], [10.601, 2.901, 0.273], [7.597, 10.115, 0.335], [1.518, 8.757, 4.808], [3.749, 3.708, 1.089], [1.189, 3.977, 7.803], [8.834, 5.185, 10.566], [6.06, 9.59, 8.988]], "Ta": [[0.589, 1.553, 10.587], [6.181, 1.974, 9.704], [10.918, 8.4, 3.934], [8.771, 10.776, 1.556], [8.817, 2.952, 2.916], [0.017, 8.739, 0.58], [3.236, 0.357, 2.18], [10.451, 5.125, 0.634], [2.198, 8.939, 8.367], [0.858, 2.076, 4.434], [4.531, 5.143, 5.453], [2.764, 2.989, 8.204], [7.624, 8.747, 9.752], [4.6, 9.684, 10.166], [7.955, 5.207, 8.857], [2.51, 4.838, 0.189], [5.451, 3.894, 1.94], [5.09, 1.802, 6.36], [0.28, 5.99, 8.01]]}}, "structure_relaxed_by_dft": {"cubic_cell_side_angstrom": 10.904, "positions_angstrom": {"Al": [[0.474, 0.657, 7.058], [3.087, 7.962, 1.708], [10.428, 3.07, 7.645], [3.702, 6.343, 8.499], [1.15, 5.568, 4.687], [9.811, 9.131, 7.198], [5.844, 7.877, 3.936]], "Ge": [[5.974, 7.149, 1.509], [8.258, 0.767, 7.757], [6.15, 0.058, 3.759], [2.669, 10.104, 5.236], [7.804, 3.715, 6.059]], "O": [[10.487, 10.772, 0.308], [2.985, 10.294, 9.248], [5.095, 0.806, 2.479], [4.99, 0.605, 10.346], [7.942, 1.261, 9.463], [2.043, 6.875, 8.0], [10.718, 1.578, 8.699], [0.766, 5.348, 10.005], [7.718, 10.636, 3.07], [6.939, 2.952, 2.819], [1.06, 3.904, 4.225], [0.093, 2.26, 6.173], [10.155, 7.505, 8.069], [5.839, 8.03, 0.024], [3.391, 4.812, 9.311], [9.97, 9.37, 2.466], [2.455, 1.613, 3.339], [0.287, 5.836, 6.172], [3.717, 9.513, 1.01], [8.632, 1.503, 1.392], [4.642, 2.287, 8.334], [7.39, 6.994, 9.085], [1.427, 8.487, 1.986], [6.675, 3.857, 8.973], [6.35, 1.318, 4.932], [2.075, 1.377, 7.696], [3.072, 9.163, 6.679], [2.049, 2.778, 10.03], [7.113, 7.715, 2.682], [0.135, 6.585, 3.667], [5.712, 6.44, 4.859], [2.864, 5.844, 4.935], [10.365, 1.688, 3.341], [3.043, 6.481, 0.709], [3.837, 7.972, 9.201], [4.625, 5.79, 7.183], [1.987, 0.777, 0.807], [5.65, 9.485, 4.507], [7.887, 5.28, 6.82], [8.473, 9.649, 8.341], [1.081, 8.565, 10.029], [9.773, 4.592, 8.288], [6.023, 5.42, 1.265], [10.446, 6.9, 0.947], [8.623, 2.582, 7.223], [0.579, 9.804, 7.64], [6.118, 2.752, 0.376], [9.554, 0.116, 6.734], [3.932, 0.504, 5.72], [3.618, 3.257, 6.277], [9.332, 4.43, 2.143], [4.562, 7.534, 2.613], [8.765, 3.463, 4.658], [3.147, 9.977, 3.505], [4.692, 4.141, 3.636], [6.051, 3.577, 5.954], [1.149, 4.557, 1.494], [9.673, 8.585, 5.495], [6.48, 0.987, 7.501], [9.03, 8.761, 0.095], [1.289, 0.332, 5.402], [10.54, 2.887, 0.277], [7.131, 10.204, 0.313], [1.427, 8.77, 4.791], [3.723, 3.598, 1.115], [1.18, 3.991, 7.732], [8.777, 5.067, 10.473], [5.996, 9.536, 8.897]], "Ta": [[0.568, 1.518, 10.538], [6.165, 1.987, 9.619], [10.749, 8.369, 3.997], [8.61, 10.542, 1.394], [8.799, 2.825, 2.835], [0.071, 8.716, 0.648], [3.261, 0.384, 2.167], [10.378, 5.067, 0.623], [2.165, 8.871, 8.315], [0.904, 2.108, 4.412], [4.51, 5.13, 5.416], [2.752, 2.994, 8.165], [7.513, 8.781, 9.761], [4.561, 9.679, 10.136], [7.907, 5.202, 8.768], [2.512, 4.751, 0.207], [5.44, 3.781, 1.965], [5.084, 1.811, 6.323], [0.292, 5.966, 7.99]]}}, "run_times": ["melt and quench on the learned potential PET-MAD-S 1.6, 6 runs (98 to 99 atoms): 4,242 to 9,562 s each on 4 vCPUs (AMD EPYC, Intel Xeon).", "r²SCAN+rVV10 relaxation in VASP, 6 runs (98 to 99 atoms): 467 to 1,214 s each on 16 vCPUs (AMD EPYC, Intel Xeon).", "r²SCAN response to a field in VASP, 4 runs (98 to 99 atoms): 1,089 to 2,087 s each on 16 vCPUs (AMD EPYC, Intel Xeon).", "r²SCAN+rVV10 force constants in VASP, 4 runs (98 to 99 atoms): 824 to 1,042 s each on 16 vCPUs (AMD EPYC, Intel Xeon).", "r²SCAN+rVV10 elastic constants in VASP, 6 runs (98 to 99 atoms): 1,402 to 2,928 s each on 16 vCPUs (AMD EPYC, Intel Xeon).", "HSE06 levels in VASP, 4 runs (98 to 99 atoms): 191 to 351 s each on 16 vCPUs (AMD EPYC, Intel Xeon).", "r²SCAN optical spectrum in VASP, 4 runs (98 to 99 atoms): 510 to 850 s each on 16 vCPUs (AMD EPYC, Intel Xeon)."]}